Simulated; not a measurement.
{"formula": "MgVP4O12", "space_group": "C2/c", "property": "Bader charges", "method": {"name": "r²SCAN+U (U = 1 eV on V), with Bader's analysis of the density", "program": "our DFT code", "known_error": "In our tests on over 100 crystals, our DFT code's and VASP's mean charges of an element differed by 0.01 e in the median, and by about 0.3 e at most, in perchlorates, where our DFT code's match a calculation with all the electrons."}, "notes": ["Sites are numbered by element in the order of the structure's list, and are given only where an element's atoms differ by 0.05 e or more.", "A Bader charge is not an oxidation state: in a salt it's usually smaller, and in an alloy it also counts how the atoms share the space.", "Our own script averages the atoms' charges, and gives any maximum of the density on a bond between two like atoms of a non-metal or metalloid to those atoms.", "The remaining notes are on the crystal's structure and ground state.", "In our tests on oxides, the gap in r²SCAN with a U missed measured ones by 0.5 eV on average, and was about as often too wide as too narrow.", "r²SCAN+U can choose the wrong magnetic order, or give one to a crystal that really has none."], "caution": "The crystal's structure or ground state is in some doubt; see the notes after the results.", "values": {"mean_charges_e": {"Mg": 1.8, "V": 1.61, "P": 3.89, "O": -1.58}, "charges_of_unlike_sites_e": {"O1": -1.57, "O2": -1.58, "O3": -1.61, "O4": -1.6, "O5": -1.58, "O6": -1.54}, "mean_basin_volumes_Å3": {"Mg": 4.7, "V": 10.1, "P": 2.8, "O": 15.8}}, "structure": {"cell": {"a": 11.82, "b": 8.289, "c": 10.165, "beta": 119.17}, "sites": [["Mg", "4e", 0, 0.5489, 0.25], ["V", "4c", 0.25, 0.25, 0], ["P", "8f", 0.01, 0.2397, 0.479], ["P", "8f", 0.1967, 0.0105, 0.6933], ["O", "8f", 0.0279, 0.379, 0.4021], ["O", "8f", 0.0443, 0.2641, 0.9152], ["O", "8f", 0.0757, 0.1067, 0.1439], ["O", "8f", 0.1454, 0.1483, 0.5671], ["O", "8f", 0.1995, 0.423, 0.8236], ["O", "8f", 0.2309, 0.0759, 0.8424]], "relaxed_in": "r²SCAN+U (U = 1 eV on V)", "starting_structure": "a calculated one from the Materials Project"}, "ground_state": {"method": "r²SCAN+U", "program": "our DFT code", "energy_above_hull_meV_per_atom": 8, "magnetic_order": "ferromagnetic", "kind_of_order_is_decided_in_this_method": false}, "notes_on_the_results": {"notes": ["The remaining notes are on the crystal's structure and ground state.", "The magnetic order is undecided, since the lowest states are too close to rank with confidence."]}, "run_times": {"this_property": ["Our DFT code, r²SCAN+U single point with Bader charges (36 atoms, 120 k-points, spin-polarised): 77 s on 16 vCPUs (AMD EPYC)."]}}